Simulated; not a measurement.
{"property": "binding energies and charge levels of a defect pair", "host": "rutile GeO₂", "formula": "GeO2", "space_group": "P4_2/mnm", "defect": "F on a site of O next to an interstitial H", "symbol": "F_O–H_i", "method": "The defects' values and the gaps are calculated by DFT, and not measured. The main ones are the hybrid HSE06's, with PBE0's and r²SCAN's beside them where those were obtained. The program is the DFT code, a plane-wave PAW code, at 420 eV, with one mean-value k-point in each supercell. In every functional the cell is held at r²SCAN's lattice, and the host's sites and the distances between them are r²SCAN's. At each charge r²SCAN relaxed many starts in the small cell (sites, bonds made or broken, spins and random moves), and the best of those in the main cell. HSE06 then relaxed the best few at the charges that might be stable, with further starts where a carrier might settle on one atom. PBE0, whose gap is wider, relaxed HSE06's lowest states again. Charged cells have Kumagai and Oba's correction (Phys. Rev. B 89, 195205), by our own code, with the static permittivity. Band edges are the perfect crystal's in the same functional, a hybrid's from a coarse mesh plus r²SCAN's change to a fine one, and they aren't shifted to the measured gap. As a check of the size, r²SCAN's lowest structures were relaxed again in the large cell. There is no spin–orbit coupling, dispersion term or vibrational energy. Each run's spin is collinear and fixed. Open shells with no net spin were tried only on dangling bonds in a covalent crystal, or where some moments had turned over by themselves. Holes on separate anions were mostly tried only with parallel spins, so their net spin is undecided.", "known_error": "Against 60 measured levels of pairs, most of them in Si and none a deep one in an oxide, this method's HSE06 missed by 0.09 eV on average and by at most 0.42, so close levels or spins may be in the wrong order, and 14 of the 60 came out metastable or at or beyond a band's edge. Against 18 measured binding energies HSE06 missed by 0.21 eV on average and by at most 0.74, nearly always binding too strongly. Other functionals' values weren't checked against measurements. Levels in wide-gap oxides and nitrides are probably less sure, since they move with the share of exact exchange. The large cell moved about 95% of r²SCAN's levels and bindings by 0.09 eV or less, though it tends to move a layered host's further. Searching 61 defects again, with three times the random moves, found a lower state in HSE06 for 5 of them, by 0.2 to 0.5 eV, and at 7 of 183 stable charges.", "definitions": "The two parts are nearest neighbours of their kinds of site, and an interstitial lies beside its partner or on an atom beside it. A binding energy is the separate parts' energy less the pair's, so it's positive where they attract. At a fixed charge the parts share it in the cheapest way that their counted states allow, which may leave a hole (h⁺) or an electron (e⁻) to the crystal. At a given Fermi level each has its own stable charge, and electrons come and go at that level. A neutral defect is the lowest of its neutral state and its charged ones with their carriers given to the crystal, at the band's edge or self-trapped. Each charge has the lowest sites, shape and spin that were found for it, so a level may join states on unlike sites. Levels are thermodynamic. Stable charges, structures and unlabelled values are HSE06's. A level at or just beyond an edge is of a localised state, and may lie inside the real gap, above all where HSE06's is too narrow. Another functional's values are for the same charges, from its own valence band, and may lie outside its own gap. They're left out where no such state was obtained in it, or its lowest isn't counted. A state isn't counted if a carrier has over 30% of its weight spread on the far half of the atoms, so shallow, hydrogen-like levels are missing, and such a donor or acceptor shows as charged across the gap. Nor is one in which the host breaks down at an extreme charge, by joining its anions with more holes than the parts bring or by further atoms leaving their sites, though most that have a milder charge's shape do count, as do most pairs with v_O at +2. Such states weren't searched in full. A state's energy is its cell's less the perfect cell's, with its electrons exchanged at the valence band's top and no reservoir for its atoms. Its nearest atoms are in Å from its middle. An atom's moment is the spin in its share of the cell, which can be a neighbour's dangling bond's. A small v is a vacancy.", "notes_with_values_in_HSE06_unless_they_name_another_method": [], "band_gap_eV": {"HSE06": 3.74, "PBE0": 4.47, "r2SCAN": 2.52}, "binding_energies": {"at_fixed_charge": [{"reaction": "F_O(+1) + H_i(+1) → F_O–H_i(+2)", "binding_eV": {"HSE06": -0.29, "PBE0": -0.29, "r2SCAN": -0.29, "r2SCAN_in_the_large_cell": -0.24}}], "by_fermi_level_in_HSE06": [{"fermi_level": "the valence band's top", "reaction": "F_O(+1) + H_i(+1) → F_O–H_i(+2)", "binding_eV": {"HSE06": -0.29}}, {"fermi_level": "mid-gap", "reaction": "F_O(+1) + H_i(+1) → F_O–H_i(+2)", "binding_eV": {"HSE06": -0.29}}, {"fermi_level": "the conduction band's bottom", "reaction": "F_O(+1) + H_i(+1) → F_O–H_i(+2)", "binding_eV": {"HSE06": -0.29}}], "between_neutral_defects_in_HSE06": {"binding_eV": {"HSE06": -0.29}, "with_their_carriers_in_the_crystal": ["F_O–H_i(+2)", "F_O(+1)", "H_i(+1)"]}}, "stable_charges_in_HSE06": [2], "charge_transition_levels": [], "levels_at_or_just_beyond_an_edge_in_HSE06": [{"transition": "(+2/0)", "above_valence_band_eV": {"HSE06": 3.83, "PBE0": 4.22, "r2SCAN": 2.88, "r2SCAN_in_the_large_cell": 2.91}, "below_conduction_band_in_HSE06_eV": -0.09, "below_conduction_band_in_PBE0_eV": 0.24}], "parts_alone": {"F_O": {"stable_charges_in_HSE06": [1], "charge_transition_levels": []}, "H_i": {"stable_charges_in_HSE06": [1], "charge_transition_levels": []}}, "states": [{"method": "HSE06", "charge": 2, "stable_for_fermi_levels_eV": [0.0, 3.74], "net_spin_μB": 0, "structure": "One H lies between the sites, with 1 O at 0.98 Å. One F lies on a 3-fold site of O, with 3 Ge at 2.01 to 2.11 Å and 1 O at 2.40 Å. Those two atoms are 3.06 Å apart.", "energy_eV": {"HSE06": -261.207}, "of_which_Kumagai_Oba_correction_eV": 0.573, "nearest_atoms": ["H -0.34 -0.45 1.42", "F 0.34 0.45 -1.42", "O 0.25 0.33 1.42", "O -1.29 -2.15 1.43", "Ge -0.63 1.45 0.03", "Ge -0.57 1.38 -2.97", "O -1.83 0.01 0.00", "Ge 1.84 -1.03 -1.43", "O -1.86 -0.02 2.88", "Ge 1.87 -0.98 1.44", "O 0.90 -1.74 0.00", "O 0.89 -1.74 2.85", "Ge -0.55 1.36 2.97", "O -1.34 2.17 -1.47", "Ge -2.77 -0.89 1.45", "O 0.83 2.59 0.01"], "next_state_found": {"method": "HSE06", "higher_by_eV": {"HSE06": 0.02}, "net_spin_μB": 0, "structure": "One H lies between the sites, with 1 O at 0.98 Å. One F lies on a 3-fold site of O, with 3 Ge at 2.00 to 2.08 Å, 1 H at 2.28 Å and 2 O at 2.38 to 2.55 Å. Those two atoms are 2.28 Å apart."}}, {"method": "HSE06", "charge": 0, "stable_for_fermi_levels_eV": null, "net_spin_μB": 0, "structure": "One H lies between the sites, with 1 Ge at 1.44 Å and 1 F at 1.74 Å. One F lies 0.72 Å from a 3-fold site of O, with 1 H at 1.74 Å, 2 Ge at 1.84 to 1.98 Å and 2 O at 2.28 to 2.36 Å. Those two atoms are 1.74 Å apart.", "energy_eV": {"HSE06": -253.542}, "of_which_Kumagai_Oba_correction_eV": 0}], "search": {"charges_tried": [-2, -1, 0, 1, 2], "r2SCAN_relaxations_in_the_small_cell": 317, "r2SCAN_relaxations_in_the_main_cell": 27, "HSE06_relaxations": 6}, "host_crystal": {"lattice": "relaxed in r²SCAN", "primitive_cell_Å": ["0.0000 0.0000 2.8698", "4.4105 0.0000 0.0000", "0.0000 4.4105 0.0000"], "atoms_Å": ["Ge 0.0000 0.0000 0.0000", "Ge 2.2052 2.2052 1.4349", "O 1.3496 1.3496 0.0000", "O 3.0609 3.0609 0.0000", "O 0.8556 3.5549 1.4349", "O 3.5549 0.8556 1.4349"], "static_permittivity_in_r2SCAN_xx_yy_zz": [14.1, 14.1, 10.4], "supercells": {"small": {"atoms": 84, "nearest_image_Å": 9.7}, "main": {"atoms": 144, "nearest_image_Å": 12.3, "matrix": [[3, 0, 2], [-3, 2, 0], [-3, 0, 2]], "k_point": [0.23, -0.23, 0.25]}, "large": {"atoms": 360, "nearest_image_Å": 16.4}}}, "run_times": ["search of many r²SCAN relaxations, four at a time, in the small cell, 9 runs (84 to 85 atoms): 782 to 1,921 s each on 16 vCPUs (AMD EPYC, Intel Xeon).", "r²SCAN relaxation, in the main cell, 28 runs: 38 to 305 s each on 8 vCPUs (AMD EPYC).", "HSE06 band edges, in the primitive cell (6 atoms): 9 s on 32 vCPUs (AMD EPYC).", "r²SCAN band edges, in the primitive cell, 2 runs (6 atoms): 5 to 11 s each on 32 vCPUs (AMD EPYC).", "HSE06 relaxation, in the main cell, 7 runs: 5 to 19 s each on one H100.", "r²SCAN relaxation, in the large cell, 3 runs: 5 to 7 s each on one H100.", "PBE0 relaxation, in the main cell, 3 runs: 5 to 6 s each on one H100.", "PBE0 band edges, in the primitive cell (6 atoms): 12 s on 32 vCPUs (AMD EPYC)."]}